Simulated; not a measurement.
{"formula": "AgCoCr4Se8", "space_group": "F-43m", "property": "magnetic moments under pressure", "method": {"name": "r²SCAN, from cells of slightly less and more volume with the shape and atoms relaxed, at 0 K", "program": "dft", "known_error": "In our tests of r²SCAN on three strongly magnetic metals, the net moment's fall with pressure was within 12% of the measured one in two of them, but three times too small in YFe₂, and in 29 crystals whose d ln m/d ln V was 1 or more, another meta-GGA found no magnetic order in half, and typically differed by a factor of two in the rest."}, "notes": ["The remaining notes are on the crystal's structure and ground state.", "Without a U, r²SCAN can turn an insulating sulfide or selenide with moments into a metal, as r²SCAN did GaV₄S₈ in our tests, though most such metals had no gap in HSE06 either.", "r²SCAN can give a metal moments that are too large, or that the real one lacks, and can choose the wrong order."], "caution": "The crystal's structure or ground state is in some doubt; see the notes after the results.", "structure": {"cell": {"a": 10.556}, "sites": [["Ag", "4a", 0, 0, 0], ["Co", "4c", 0.25, 0.25, 0.25], ["Cr", "16e", 0.6254, 0.6254, 0.6254], ["Se", "16e", 0.3821, 0.3821, 0.3821], ["Se", "16e", 0.8617, 0.8617, 0.8617]], "relaxed_in": "r²SCAN", "starting_structure": "a calculated one, made by putting other elements into a structure from the Materials Project or the Crystallography Open Database and relaxing it with the learned potential PET-OMat"}, "values": {"log_moment_slope_with_log_volume": 0.53, "hydrostatic_bulk_modulus_GPa": 73.9}, "ground_state": {"method": "r²SCAN", "program": "dft", "energy_above_hull_meV_per_atom": 7, "magnetic_order": "ferrimagnetic"}, "notes_on_the_results": {"notes": ["With 2% less and more volume (steps of 0.02 in ln V), and the shape and atoms relaxed, in the same magnetic order, the pressure changes by +1.54 and −1.41 GPa, which is a bulk modulus of 73.9 GPa.", "The integral of the spin density's size, which is 1.20 μB per atom, changes by −1.06% when squeezed and by +1.07% when stretched, so d ln m/d ln V is 0.53. The net moment changes by +0.007 and −0.010 μB per formula unit.", "The remaining notes are on the crystal's structure and ground state.", "The Co ions lie on a symmetry axis and, by a rough count from the net moment, may have their d level partly filled, and no run started from a Jahn–Teller distortion that alternates from ion to ion. So r²SCAN could have missed a gap that needs such a distortion, or an order of the orbitals or charges.", "The ground state's Fermi level lies about 0.4 eV below a gap of about 0.4 eV, with 1 hole between them for every 14 atoms."]}, "run_times": {"this_property": ["r²SCAN relaxation in a fixed cell, 3 runs (14 atoms, 7×7×7 k-mesh, spin-polarised, 3 steps): 25 to 43 s each on 16 vCPUs (AMD EPYC), summing to 1.7 min."]}}